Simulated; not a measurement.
{"formula": "Ni9Ge2Sb", "space_group": "P4/mmm", "property": "plasma frequency and Fermi velocity", "method": {"name": "r²SCAN", "program": "The DFT code and BoltzTraP2 26.3.1", "known_error": "In our tests on 28 metals, its plasma frequencies missed the measured ones by 13% in the median and were mostly too high, most of all in the magnets Fe and FeSn, at 1.7 and 2.6 times the measured."}, "notes": ["BoltzTraP2 interpolated the bands from 355 irreducible k-points. The sums over the Fermi surface are at 300 K, without spin–orbit coupling. The plasma frequency is Drude's, unscreened. All electrons are taken to have one mean free path λ, which isn't calculated. Correlations that make electrons heavier are left out."], "values": {"plasma_frequency_eV": 2.54, "rms_fermi_velocity_1e5_m_per_s": 3.02, "resistivity_times_mean_free_path_1e-16_ohm_m2": 24.0, "lowest_plasma_frequency_eV": 2.22, "highest_plasma_frequency_eV": 2.68, "resistivity_times_mean_free_path_along_best_axis_1e-16_ohm_m2": 21.5, "resistivity_times_mean_free_path_along_worst_axis_1e-16_ohm_m2": 31.5}, "structure": {"cell": {"a": 3.595, "c": 10.708}, "sites": [["Ni", "1a", 0, 0, 0], ["Ni", "2e", 0, 0.5, 0.5], ["Ni", "2g", 0, 0, 0.3373], ["Ni", "4i", 0, 0.5, 0.1764], ["Ge", "2h", 0.5, 0.5, 0.3392], ["Sb", "1c", 0.5, 0.5, 0]], "relaxed_in": "r²SCAN", "starting_structure": "a calculated one from the Alexandria database"}, "ground_state": {"method": "r²SCAN", "program": "dft", "energy_above_hull_meV_per_atom": 17, "magnetic_order": "none"}, "notes_on_the_results": {"notes": ["The plasma frequency is 2.68 eV in the ab plane and 2.22 along c, with a root mean square of 2.54. On their own k-mesh, these sums have 0.31 states per eV and atom at the Fermi level.", "The resistivity times λ is 21.5 × 10⁻¹⁶ Ω m² in the ab plane and 31.5 along c, with a harmonic mean of 24.0."]}, "run_times": {"this_property": ["r²SCAN single point with band energies (12 atoms, 324 k-points, bands at 60 k-points): 18 s on 4 vCPUs (AMD EPYC).", "r²SCAN single point with band energies, 4 runs (12 atoms, 324 k-points): from 9 s (bands at 156 k-points) to 23 s (bands at 320 k-points) on 16 vCPUs (AMD EPYC), summing to 64 s.", "BoltzTraP2, band interpolation and Boltzmann transport, 3 runs (12 atoms, 10 bands): from 4 s (60 irreducible k-points) to 4 s (355 irreducible k-points) on 4 vCPUs (AMD EPYC), summing to 12 s.", "Together these used 19 vCPU-minutes."]}}